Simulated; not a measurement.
{"formula": "SrBiO2Br", "space_group": "Cmcm", "property": "effective masses", "method": {"name": "r²SCAN without spin–orbit coupling or phonons, as the bare bands' conductivity masses, averaged over each edge's carriers at 300 K", "program": "The DFT code and BoltzTraP2 26.3.1", "known_error": "Without spin–orbit coupling, masses in compounds of Tl, Pb, Bi, Po or At can be far off, and in our tests on two lead chalcogenides were about four times the measured ones or more."}, "notes": ["A carrier's mass is the harmonic mean over directions.", "The distance to the next band is the least at one k-point, among the states within 0.1 eV of the edge.", "Spin–orbit coupling on its heavy atoms can change the masses markedly.", "Values are capped at 50 mₑ. A heavier mass is only rough, and the interpolation's noise can make it far too light.", "Coordinates of k are in the reciprocal axes of the conventional cell.", "The remaining notes are on the crystal's structure and ground state.", "With spin–orbit coupling a gap in r²SCAN is usually too narrow, so it needn't be nearer the real one than the gap without."], "values": {"electron_mass_mₑ": 0.64, "electron_masses_by_direction_mₑ": {"along c": 0.41, "along a": 0.5, "along b": 3.3}, "electron_density_of_states_mass_mₑ": 1.1, "effective_density_of_conduction_states_at_300_K_per_cm3": 2.7e+19, "conduction_bottom_at": "zone-boundary point k = (0, 1, 0)", "distance_to_the_next_conduction_band_eV": 0.54, "hole_mass_mₑ": 2.5, "hole_masses_by_direction_mₑ": {"along a": 1.0, "along c": 4.5, "along b": "over 50"}, "hole_density_of_states_mass_mₑ": 5.9, "effective_density_of_valence_states_at_300_K_per_cm3": 3.6e+20, "valence_top_at": "near k = (0.51, 0, 0)", "distance_to_the_next_valence_band_eV": 0.45}, "structure": {"cell": {"a": 5.8, "b": 12.925, "c": 5.674}, "sites": [["Sr", "4c", 0, 0.1029, 0.25], ["Bi", "4c", 0, 0.4217, 0.25], ["O", "8e", 0.268, 0, 0], ["Br", "4c", 0, 0.7555, 0.25]], "relaxed_in": "r²SCAN", "starting_structure": "a measured one from the Crystallography Open Database"}, "ground_state": {"method": "r²SCAN", "program": "dft", "energy_above_hull_meV_per_atom": 0, "magnetic_order": "none"}, "notes_on_the_results": {"notes": ["Holes, whose edge lies at a point near k = (0.51, 0, 0): 1.02 mₑ along a, 4.45 along c and 99 along b, with a harmonic mean of 2.47. Their density-of-states mass, with all bands and valleys, is 5.90 mₑ. At the edge's own wavevector, the next band lies 0.54 eV lower. Among the states within 0.1 eV of the edge, that vertical distance falls to about 0.45 eV.", "The remaining notes are on the crystal's structure and ground state.", "Without spin–orbit coupling, a wide gap in r²SCAN of an oxide of Bi is typically within about 10% of the measured edge of absorption."]}, "run_times": {"this_property": ["r²SCAN single point with band energies, 3 runs (10 atoms, 48 k-points): from 9 s (bands at 1 k-point) to 18 s (bands at 58 k-points) on 4 vCPUs (AMD EPYC), summing to 42 s.", "r²SCAN single point with band energies, 4 runs (10 atoms, 48 k-points): from 12 s (bands at 251 k-points) to 19 s (bands at 320 k-points) on 16 vCPUs (AMD EPYC), summing to 60 s.", "BoltzTraP2, band interpolation and Boltzmann transport (10 atoms, 4 bands, 604 irreducible k-points): 33 s on 4 vCPUs (AMD EPYC).", "Together these used 21 vCPU-minutes."]}}